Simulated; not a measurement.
{"step": "a step that breaks Ga150–O243 and O267–H269 and forms Al136–O267, Ga138–H269, Ga142–O154 and Ga150–O153, which the search gave in place of Ga• + H₂O → Ga–OH + H", "site": "a dangling bond on Ga, backed by three N", "place": "0.6 Å into the Al₀.₂₅Ga₀.₇₅N from interface 1, the metal face, (0001), of Al₀.₂₅Ga₀.₇₅N under SiO₂", "stack": "SiO₂ on the polar faces of Al₀.₂₅Ga₀.₇₅N", "model": "The clean cell has 266 atoms and is 11.5 × 11.5 Å in the plane. It repeats 12 Å of Al₀.₂₅Ga₀.₇₅N and 13 Å of amorphous SiO₂, with no vacuum. In the plane the Al₀.₂₅Ga₀.₇₅N has r²SCAN's lattice constant of GaN (a = 3.184 Å). About a quarter of each plane's cations are Al, at random, but its band edges are an ordered alloy's. The film is one small, fully bonded network of about 2.3 g/cm³, which stands in for the glass. Interface 1 has nine Ga–O and three Al–O bonds to the film. Interface 2 has seven N–Si and four N–Ga bonds to the film, with four Ga atoms in the film beside it. Both faces' bonding was chosen by counting electrons, to fill every bond and to offset the crystal's polarisation. The cell has one threefold Al atom and three threefold O atoms. The cell began with the bonds of a model of SiO₂ on the polar faces of GaN. That is one of 48 networks that were annealed by switching bonds under a model of springs, with six H atoms on chosen sorts of site. The learned potential PET-MAD relaxed the lowest, and r²SCAN chose among eight for a low energy, a clean gap, a small field in the channel and a usual density. The cell was aged until 47 anneals and pushes with PET-MAD proposed nothing that r²SCAN put 0.01 eV lower. r²SCAN then relaxed its atoms and its period. A real interface has many local structures, and this is only one.", "method": "Plane-wave PAW DFT in our DFT code, with waves that fade out about a cutoff of 510 eV and end at 561, the one k-point (¼, ¼, ¼) and 0.01 eV of Gaussian smearing. A model of springs sketched routes for this step, with its possible partners and the sides from which they meet. A learned potential followed those, and proposed 4 routes. The meta-GGA r²SCAN took a single point at each one's top, and relaxed the ends of each, with all atoms free in a fixed lattice. It ran a climbing-image nudged elastic band of five inner images on 2 of them, and the one with about the lowest top is given, with a preference for the named bonds and for low ends. The screened hybrid HSE06 then relaxed that route's ends and band again. The values in the double range-separated hybrid HISS and the long-range corrected hybrid LC-ωPBE are single points on HSE06's structures. The values in r²SCAN+rVV10 and the GGA RPBE are single points on r²SCAN's structures. The periodic images of each stage's fitted dipole are removed by this study's own model of layered dielectrics. Every functional's start, top and end were solved with a search for lower electronic states. This is one step at one site of one model, and another mechanism can be lower. The energies have no vibrations, tunnelling or temperature.", "known_errors": "Against 10 measured activation energies of H₂'s reaction with dangling bonds and of the H's loss, with zero-point terms, HSE06 was 0.35 eV off on average (16% of their size). That missed our marks, but beat predicting no change between like cases. The others' mean misses were: HISS 0.36 eV (17%), r²SCAN 0.39 eV (18%). At the Si and Ge of a channel, its barriers counted from H₂ in the gas were on average 0.33 eV too low (21%), and its energies to free an H atom 0.48 eV too high (18%). Some of the measured barriers count from H₂ dissolved in the oxide, which could move that first error by 0.1 eV (6%) either way. Those are all in Si, SiGe, SiC or SiO₂, and no other material's, passivant's or step's energy was checked. In 162 cases drawn at random, a wider search from another seed found a top over 0.1 eV lower in r²SCAN for 11, by up to 1.05 eV (65% of its barrier). In 124 cases, VASP's r²SCAN barrier on the same structures differed by 0.01 eV on average (0.9%). A site alone was relaxed once from the clean stack's structure, with no search for lower forms. ", "notes": ["The path was begun for the named step, so a more direct one between these ends can be much lower.", "In HSE06 and r²SCAN the H that is given off ends bonded to Ga138, and not as a free atom.", "In HSE06 the program warned that an end may lie above its minimum, which would make the barrier from it too low.", "In HSE06 and r²SCAN an atom over 5 Å away moves by over 0.4 Å between the ends, so the energies may include a change in the stack itself.", "In HSE06 the end lies under 0.03 eV below the top, and so is hardly a minimum.", "In HSE06 the path passes a well of at least 0.42 eV, which may come from a detour of the band, and only one of its tops was climbed.", "In r²SCAN another route's start, with the reactants placed otherwise, lies 0.47 eV under this one's, so the barrier from there is that much higher.", "In r²SCAN another route's end, with the products placed otherwise, lies 0.90 eV under this one's, so the barrier from there is that much higher.", "In HISS and LC-ωPBE the top's final energy lies 0.04 eV under an end's, which stands for it."], "conventions": "The reaction energy is the end's less the start's. Each is this route's own local minimum, with the reactants or the products side by side, and their lowest form can lie well under it. Atoms keep their numbers in the clean stack, but for added ones and the site's own H, which follow those, and z runs across the layers. Each near atom is given in one periodic image, so a bond may cross the cell's edge. An IAO charge is an atom's charge in our DFT code's intrinsic atomic orbitals.", "bonds_in_HSE06": {"broken": ["Ga150–O243", "O267–H269"], "formed": ["Al136–O267", "Ga138–H269", "Ga142–O154", "Ga150–O153"]}, "barrier_eV": {"HSE06": 1.83, "HISS": 1.97, "LC-ωPBE": 1.94, "r²SCAN": 1.58, "r²SCAN+rVV10": 1.56, "RPBE": 1.47}, "reverse_barrier_eV": {"HSE06": 0.03, "HISS": 0.0, "LC-ωPBE": 0.0, "r²SCAN": 0.04, "r²SCAN+rVV10": 0.04, "RPBE": 0.04}, "reaction_energy_eV": {"HSE06": 1.8, "HISS": 1.97, "LC-ωPBE": 1.94, "r²SCAN": 1.54, "r²SCAN+rVV10": 1.52, "RPBE": 1.43}, "eV over the neutral dangling bond alone and H₂O in the gas": {"start": {"HSE06": -1.32, "HISS": -1.56, "LC-ωPBE": -1.48, "r²SCAN": -1.5, "r²SCAN+rVV10": -1.7, "RPBE": -0.51}, "top": {"HSE06": 0.51, "HISS": 0.41, "LC-ωPBE": 0.46, "r²SCAN": 0.09, "r²SCAN+rVV10": -0.14, "RPBE": 0.96}, "end": {"HSE06": 0.48, "HISS": 0.41, "LC-ωPBE": 0.46, "r²SCAN": 0.04, "r²SCAN+rVV10": -0.18, "RPBE": 0.91}}, "agreement_of_the_functionals": {"spread_of_the_barrier": "0.50 eV, or 27% of HSE06's barrier", "all_give_the_reaction_energy_one_sign": true}, "paths": {"HSE06": {"distance_along_it_angstrom": [0.0, 2.43, 3.69, 5.38, 6.89, 9.57, 10.87], "uncorrected_energy_eV": [0.0, 0.44, 0.38, 0.02, 0.47, 1.83, 1.8], "lengths_angstrom": {"Al136–O267": [3.17, 3.03, 2.89, 3.15, 2.82, 1.98, 2.01], "Ga138–O267": [3.43, 3.27, 3.16, 3.41, 3.0, 2.65, 2.39], "Ga138–H269": [3.34, 3.14, 3.09, 3.3, 2.95, 1.83, 1.78], "Ga142–O154": [3.0, 1.9, 2.28, 2.9, 2.83, 2.79, 2.24], "Ga150–O153": [3.05, 2.96, 2.84, 3.02, 2.66, 2.12, 2.19], "Ga150–O243": [2.21, 2.45, 2.89, 2.26, 2.95, 3.12, 3.05], "O267–H269": [0.99, 0.99, 0.99, 0.99, 1.0, 2.59, 2.79]}}, "r²SCAN": {"distance_along_it_angstrom": [0.0, 1.34, 2.84, 4.12, 5.26, 6.49, 7.33], "uncorrected_energy_eV": [0.0, 0.13, 0.59, 0.78, 0.97, 1.58, 1.54], "lengths_angstrom": {"Al136–O267": [3.18, 3.09, 2.65, 2.08, 2.13, 2.0, 1.98], "Ga138–O267": [3.44, 3.35, 3.01, 3.01, 2.79, 2.64, 2.49], "Ga138–H269": [3.34, 3.2, 2.99, 2.69, 2.1, 1.71, 1.7], "Ga142–O154": [2.98, 2.48, 2.16, 2.12, 2.14, 2.17, 2.17], "Ga150–O153": [3.05, 3.01, 2.53, 2.08, 2.17, 2.15, 2.16], "Ga150–O243": [2.23, 2.45, 3.05, 3.19, 3.1, 3.11, 3.1], "O267–H269": [0.99, 0.99, 0.99, 0.98, 1.01, 2.11, 2.73]}}}, "hydrogen's_vibrations_in_r²SCAN": {"moving_atoms_with_all_others_held": ["H269"], "harmonic_modes_per_cm": {"start": [750, 1297, 3119], "top": [165, 278, 1199], "end": [243, 458, 1111]}, "note": "The top's unstable mode needs atoms that are held here, so it isn't among these, and the top's zero-point term keeps a mode too many.", "zero_point_energy_to_add_eV": {"barrier": {"H": -0.218, "D": -0.155}, "reverse_barrier": {"H": -0.011, "D": -0.007}, "reaction_energy": {"H": -0.208, "D": -0.147}}}, "rates": {"about": "Estimates as (kT/h) exp(−barrier/kT), with any zero-point term above, and with no entropy or tunnelling. They are for atoms that already lie as at that end, so the supply of a reactant isn't in them. A barrier under 0.15 eV has none, nor has a path with no top between its ends, or an end that is held or that lies over a dip. The isotope ratio is from the harmonic partition functions of the modes above. An error of 0.1 eV is a factor of 18 at 125 °C, and of 6 at 400 °C.", "forward at 125 °C": {"log10_per_second": {"HSE06": -7.5, "HISS": -9.3, "LC-ωPBE": -8.9, "r²SCAN": -4.3, "r²SCAN+rVV10": -4.1, "RPBE": -2.9}, "spread_in_decades": 6.4, "rate_over_that_with_D_for_every_moving_H": 4.3}, "forward at 400 °C": {"log10_per_second": {"HSE06": 1.1, "HISS": 0.0, "LC-ωPBE": 0.3, "r²SCAN": 2.9, "r²SCAN+rVV10": 3.1, "RPBE": 3.8}, "spread_in_decades": 3.8, "rate_over_that_with_D_for_every_moving_H": 2.0}}, "electrons_in_HSE06": {"gap of Al₀.₂₅Ga₀.₇₅N, eV": 3.72, "start": {"iao_charges": {"O267": -0.65, "H268": 0.4, "H269": 0.4, "Ga138": 0.59}, "hirshfeld_spins": {"Ga138": 0.53}, "localised orbitals over the valence edge of Al₀.₂₅Ga₀.₇₅N": [{"eV": 2.32, "spin": "up", "filling": 1.0, "largest_shares": {"Ga138": 0.5, "N124": 0.09, "N122": 0.08, "N125": 0.08}}, {"eV": 4.64, "spin": "down", "filling": 0.0, "largest_shares": {"Ga138": 0.22, "N124": 0.04, "N125": 0.04, "N122": 0.03}}]}, "top": {"iao_charges": {"O267": -0.74, "H268": 0.41, "H269": 0.13, "Ga138": 0.82}, "hirshfeld_spins": {"H269": 0.46, "Ga138": 0.15, "N125": 0.09}, "localised orbitals over the valence edge of Al₀.₂₅Ga₀.₇₅N": [{"eV": 1.55, "spin": "down", "filling": 0.0, "largest_shares": {"H269": 0.51, "Ga138": 0.1, "N125": 0.09}}]}, "end": {"iao_charges": {"O267": -0.72, "H268": 0.41, "H269": 0.11, "Ga138": 0.81}, "hirshfeld_spins": {"H269": 0.4, "N125": 0.19, "Ga138": 0.15}, "localised orbitals over the valence edge of Al₀.₂₅Ga₀.₇₅N": [{"eV": 1.66, "spin": "down", "filling": 0.0, "largest_shares": {"H269": 0.45, "N125": 0.17, "Ga138": 0.09}}]}}, "ends_in_HSE06": {"start": [{"atom": "O267", "bonds_angstrom": {"H269": 0.987, "H268": 0.995, "Ga137": 1.97}, "bond_angles_degrees": [107.7, 115.9, 119.5]}, {"atom": "H268", "bonds_angstrom": {"O267": 0.995}}, {"atom": "H269", "bonds_angstrom": {"O267": 0.987}}, {"atom": "Ga138", "bonds_angstrom": {"N124": 2.002, "N122": 2.002, "N125": 2.027}, "bond_angles_degrees": [104.4, 106.5, 109.7]}], "end": [{"atom": "O267", "bonds_angstrom": {"H268": 0.965, "Al136": 2.007, "Ga137": 2.019}, "bond_angles_degrees": [96.5, 122.7, 133.7]}, {"atom": "H268", "bonds_angstrom": {"O267": 0.965}}, {"atom": "H269", "bonds_angstrom": {"Ga138": 1.781}}, {"atom": "Ga138", "bonds_angstrom": {"H269": 1.781, "N122": 1.9, "N124": 1.903, "N125": 2.019}, "bond_angles_degrees": [77.2, 107.1, 113.9, 114.0, 114.5, 123.9]}]}, "near_atoms_in_HSE06_angstrom": {"start": {"H269": [0.04, -2.51, 0.85], "Ga138": [-0.45, -0.18, -1.49], "O266": [0.7, -1.4, 1.95], "H268": [-1.28, -3.19, 0.27], "O259": [0.02, 1.12, 1.95], "O267": [-0.29, -3.16, 0.19], "Si198": [-0.32, -0.31, 2.61], "N125": [-0.01, 1.68, -2.16], "O229": [1.88, 2.19, 0.44], "O151": [2.22, -1.88, -0.04], "N124": [0.87, -1.42, -2.34], "Si191": [2.28, -1.69, 1.54], "O226": [-1.84, -0.86, 2.45], "Ga143": [1.78, 2.17, -1.39], "N122": [-2.22, -0.75, -2.23], "Si197": [1.19, 2.27, 1.89], "Ga140": [2.63, -0.98, -1.61], "O152": [-3.21, 1.11, 0.03], "Ga137": [0.43, -3.15, -1.65], "Ga148": [-3.49, 0.62, -1.69], "Al136": [-2.7, -2.52, -1.76], "O245": [2.71, -2.94, 2.46], "N121": [-1.33, -3.7, -2.36], "Ga107": [-2.18, -0.66, -4.18], "N93": [-0.39, -0.15, -4.79], "O153": [-2.89, -3.07, -0.1], "O154": [-0.13, 5.19, 0.05], "Si185": [-4.32, -2.96, 0.71], "Ga142": [-1.75, -5.5, -1.99], "Ga150": [-4.88, -4.7, -1.73], "O243": [-5.09, -4.46, 0.46]}, "top, those over 0.1 Å from the start": {"H269": [0.0, 0.0, 0.0], "Ga138": [-0.41, -0.21, -1.77], "O266": [0.64, -1.12, 1.82], "H268": [-0.78, -2.25, 0.59], "O259": [-0.1, 1.36, 2.1], "O267": [-0.91, -2.4, -0.36], "Si198": [-0.37, -0.14, 2.64], "O229": [1.8, 2.1, 0.46], "O151": [2.12, -1.91, -0.1], "Si191": [2.17, -1.63, 1.48], "O226": [-1.87, -0.7, 2.45], "Si197": [1.19, 2.38, 1.93], "Al136": [-2.51, -2.63, -1.5], "O245": [2.51, -2.83, 2.5], "N121": [-1.26, -3.78, -2.4], "O153": [-3.38, -3.81, -0.26], "O154": [-0.25, 5.18, -0.02], "Si185": [-4.49, -3.23, 0.83], "Ga142": [-1.66, -5.55, -1.97], "Ga150": [-4.63, -4.6, -1.78], "O243": [-5.39, -4.52, 1.24]}, "end, those over 0.1 Å from the start": {"H269": [-0.34, 0.5, -0.09], "Ga138": [-0.42, -0.27, -1.69], "O266": [0.61, -1.25, 1.89], "H268": [-0.71, -2.14, 0.56], "O259": [-0.11, 1.26, 1.94], "O267": [-0.86, -2.23, -0.38], "Si198": [-0.39, -0.2, 2.62], "O229": [1.88, 2.06, 0.44], "O151": [2.09, -1.94, -0.1], "N124": [0.96, -1.39, -2.4], "Si191": [2.14, -1.68, 1.49], "O226": [-1.91, -0.73, 2.48], "Si197": [1.11, 2.37, 1.82], "Al136": [-2.48, -2.63, -1.5], "O245": [2.53, -2.89, 2.47], "N121": [-1.22, -3.8, -2.35], "O153": [-3.3, -3.76, -0.21], "O154": [-0.51, 5.48, -0.12], "Si185": [-4.46, -3.23, 0.84], "Ga142": [-1.56, -5.57, -1.74], "Ga150": [-4.59, -4.63, -1.76], "O243": [-5.34, -4.55, 1.19]}}, "other_routes_in_r²SCAN": ["Its top lies 0.84 eV under the given one's, and in it O267–H269 doesn't change as named."], "run_times": ["r²SCAN relaxation in our DFT code (266 atoms): 43 s on 16 vCPUs (AMD EPYC).", "r²SCAN single point with a search for lower states in our DFT code, 2 runs (265 to 266 atoms): 146 to 348 s each on 16 vCPUs (AMD EPYC, Intel Xeon).", "sketches of the reaction's routes from a model of springs: 3 s on 2 vCPUs (Intel Xeon).", "searches for saddles and their ends with a learned potential, and not DFT (268 atoms): 115 s on one shared H100.", "r²SCAN single point in our DFT code, 4 runs (268 atoms): 158 to 234 s each on 16 vCPUs (AMD EPYC 9755, Intel Xeon 6975P-C, Intel Xeon Platinum 8488C).", "r²SCAN relaxation of a reaction's end in our DFT code, 9 runs (265 to 268 atoms): 151 to 503 s each on 16 vCPUs (AMD EPYC, AMD EPYC 9755, Intel Xeon).", "r²SCAN elastic band in our DFT code, 2 runs (268 atoms): 1,972 to 3,448 s each on 32 vCPUs (AMD EPYC, Intel Xeon).", "r²SCAN single point with a search for lower states in our DFT code, 3 runs (268 atoms): 15 s each on one H100.", "HSE06 relaxation in our DFT code (266 atoms): 25 s on one H100.", "HSE06 single point with a search for lower states in our DFT code (266 atoms): 35 s on one H200.", "HSE06 relaxation of a reaction's end in our DFT code, 3 runs (265 to 268 atoms): 24 to 30 s each on one H100.", "HSE06 elastic band in our DFT code (268 atoms): 499 s on one H100.", "HSE06 single point with a search for lower states in our DFT code, 4 runs (265 to 268 atoms): 37 to 44 s each on one H100.", "HISS single point with a search for lower states in our DFT code, 5 runs (265 to 268 atoms): 52 to 73 s each on one H100.", "RPBE single point with a search for lower states in our DFT code, 3 runs (268 atoms): 13 to 14 s each on one H100.", "RPBE single point with a search for lower states in our DFT code, 2 runs (265 to 266 atoms): 142 to 155 s each on 16 vCPUs (AMD EPYC).", "r²SCAN+rVV10 single point with a search for lower states in our DFT code, 3 runs (268 atoms): 15 s each on one H100.", "r²SCAN+rVV10 single point with a search for lower states in our DFT code, 2 runs (265 to 266 atoms): 160 to 279 s each on 16 vCPUs (AMD EPYC, Intel Xeon).", "LC-ωPBE single point with a search for lower states in our DFT code, 4 runs (265 to 268 atoms): 63 to 83 s each on one H100.", "LC-ωPBE single point with a search for lower states in our DFT code (266 atoms): 67 s on one H200.", "r²SCAN displacements of hydrogen in our DFT code, 3 runs (268 atoms): 626 to 1,905 s each on 16 vCPUs (AMD EPYC, Intel Xeon)."]}